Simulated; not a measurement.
{"formula": "Na3PuO4", "space_group": "Cmmm", "property": "magnetic ground state among collinear orders", "method": {"name": "r²SCAN+U (U = 1 eV on Pu)", "program": "dft", "known_error": "Our tests don't give its error for the magnetic order of a compound of Np or Pu, and it can choose the wrong order, or give one to a crystal that really has none."}, "notes": ["The moments are spins alone, and a site's is that within a sphere whose radius is about 0.4 of its atom's shortest bond.", "A label such as O2 counts that element's sites, in the structure's order.", "The values with spin–orbit coupling rest on a further run, with no atom moved and the spins started along c. All the others leave it out. A small change in an actinide's spin doesn't show that the coupling matters little.", "The moments on plutonium are the spins alone, without the orbital moment, which opposes the spin and is usually as large or larger. The real moments on plutonium, and their order, may be quite different, or they may vanish."], "caution": "Some of these results are doubtful; see the notes after them.", "structure": {"cell": {"a": 6.691, "b": 9.286, "c": 3.438}, "sites": [["Na", "2a", 0, 0, 0], ["Na", "4f", 0.25, 0.25, 0.5], ["Pu", "2b", 0.5, 0, 0], ["O", "4h", 0.2761, 0, 0.5], ["O", "4i", 0, 0.288, 0]], "relaxed_in": "r²SCAN+U (U = 1 eV on Pu)", "starting_structure": "a calculated one from the Alexandria database"}, "values": {"magnetic_order": "antiferromagnetic", "kind_of_order_is_decided_in_this_method": true, "net_moment_μB_per_formula_unit": 0.0, "site_moments_μB": {"Pu": [2.7, -2.7], "O2": [0.15, -0.15]}, "with_spin_orbit": {"sizes_of_spin_moments_μB": {"Pu": 2.52, "O": {"from": 0.0, "to": 0.13}}}, "without_it_on_the_same_k_points": {"sizes_of_spin_moments_μB": {"Pu": 2.7, "O": {"from": 0.0, "to": 0.15}}}, "list_of_orders": [{"order": "the ground state's order (spins opposed in all of the Pu–Pu pairs at 3.45 Å and none at 5.72 Å)", "energy_meV_per_magnetic_atom": -17.6}, {"order": "spins opposed in all of the Pu–Pu pairs at 3.45 Å and half at 5.72 Å", "energy_meV_per_magnetic_atom": -17.3}, {"order": "spins opposed in all of the Pu–Pu pairs at 3.45 Å and all at 5.72 Å", "energy_meV_per_magnetic_atom": -17.1}, {"order": "spins opposed in half of the Pu–Pu pairs at 3.45 Å and half at 5.72 Å", "energy_meV_per_magnetic_atom": -8.1}, {"order": "parallel spins", "energy_meV_per_magnetic_atom": 0}]}, "ground_state": {"method": "r²SCAN+U", "program": "dft", "energy_above_hull_meV_per_atom": 8}, "notes_on_the_results": {"notes": ["By their coarse meshes of k-points, the list's energies can be several meV off.", "The crystal lies 8 meV per atom above another structure of this formula, in space group Fmmm.", "Spins are opposed in all of the Pu–Pu pairs at 3.44 Å. The spins form alternating (001) layers, 3.4 Å apart.", "This is the lowest state found from eight collinear starts. The list's distances and energies, per Pu, are from rougher runs with fewer k-points, on the structure relaxed from parallel spins. With the two compared states relaxed and with the full k-points, this state lies 18.1 meV per Pu below parallel spins. The list leaves out further states, from −0.2 up.", "An order of the f orbitals strains the crystal by up to 0.2%, which is averaged out in the structure that is given.", "The electrons with a U may settle in several states, and this is the lowest that a search found in this cell. The orbitals with a U have less symmetry than the starting structure, and the atoms were free to follow. A run that starts from free atoms' orbitals, with high parallel spins, ends instead in another insulating state. That lies 2 meV per atom above the lowest state that a search of the orbitals finds, with both on a starting guess that a learned potential had relaxed and DFT hadn't."]}}